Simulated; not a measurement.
{"formula": "Rh2Ir", "space_group": "P-3m1", "property": "Mössbauer parameters", "of": {"nucleus": "193Ir"}, "method": {"name": "r²SCAN", "program": "dft", "known_error": "These runs use's own PAW data, which differ from the ground state's."}, "notes": ["Spin–orbit coupling is left out, which can move the gradients at and beside Ir. In our tests it moved some heavy elements' by next to nothing, and Bi's in Bi₂Se₃ by over half."], "caution": "The crystal's structure or ground state is in some doubt; see the notes after the results.", "structure": {"cell": {"a": 2.697, "c": 6.609}, "sites": [["Rh", "2d", "1/3", "2/3", 0.3325], ["Ir", "1a", 0, 0, 0]], "relaxed_in": "r²SCAN", "starting_structure": "a calculated one from the Alexandria database"}, "values": {"sites": {"Ir": {"isomer_shift_mm_per_s": 0.47, "quadrupole_splitting_mm_per_s": 0.65, "Vzz_1e21_V_per_m2": 4.23, "asymmetry": 0, "Vzz_axis": "along c"}}}, "ground_state": {"method": "r²SCAN", "program": "dft", "energy_above_hull_meV_per_atom": 9, "magnetic_order": "none"}, "notes_on_the_results": {"notes": ["The parameters are for atoms at rest. Velocities are for the γ ray of 73 keV. The splitting has the sign of eQVzz, for the ground level's tabulated quadrupole moment Q of +751 mb (Stone, IAEA, INDC(NDS)-0833, 2021).", "By Löwdin's projections in the DFT code, Ir's d orbitals hold 7.83 electrons, and dxy + dx²−y² − (dxz + dyz)/2 − dz² is −0.03, with z along the axis of Vzz. These counts move charge from anions to cations, so they compare only between sites with like neighbours, and to about 0.03 electron. A positive imbalance makes Vzz more positive, but uneven p orbitals, which aren't counted, often outweigh it.", "The isomer shift is against Ir metal, from the density at the nucleus by a straight line that is fitted to the measured shifts of 7 sites. So few sites make the known error itself unsure, and five of them are complex ions, which we calculated in salts of our own choice.", "The remaining notes are on the crystal's structure and ground state.", "The crystal lies 9 meV per atom above another structure of this formula, one from Alexandria in space group Immm."]}, "run_times": {"this_property": ["r²SCAN single point with electric field gradients (3 atoms, 24,696 k-points): 1.8 min on 4 vCPUs (Intel Xeon).", "r²SCAN single point with electric field gradients on a coarser k-mesh as a check (3 atoms, 9,000 k-points): 36 s on 4 vCPUs (Intel Xeon).", "r²SCAN single point (3 atoms, 5,880 k-points): 18 s on 4 vCPUs (Intel Xeon).", "Together these used 11 vCPU-minutes."]}}